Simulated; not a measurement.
{"step": "AlH(N(CH3)3)* → AlH* + N(CH3)3*", "face": "RuAl(100)", "about": "Part of a network of reactions for the thermal atomic layer deposition of RuAl on itself. The slab was cut from the crystal at rev-vdW-DF2's lattice (a = 2.993 Å), and is 8.8 Å thick, with its lowest 57% of atoms held and Al outermost. In rev-vdW-DF2 it had the lowest surface energy of 8 endings of 5 low-index faces that aren't polar, each in its smallest cell, at chemical potentials midway between those of the film's equilibria with its two neighbouring solids. In rev-vdW-DF2's tests of this slab with Cl, CO and an adatom, a finer k-mesh than the energies' moved an energy of adsorption by up to 0.02 eV (0.9%), a wider cell (where the site was the same) by 0.02 eV (0.9%), and more held layers by 0.02 eV (1.2%), where the percentages are of those energies' mean size.", "method": "Plane-wave PAW DFT in our DFT code. rev-vdW-DF2 made the structures and vibrations, from starts that learned potentials proposed, and r²SCAN+rVV10, optB88-vdW and RPBE are single points on those structures. optB88-vdW is close kin to rev-vdW-DF2, so their agreement shows little, and RPBE has no dispersion, so it binds large fragments too weakly. A star marks what is adsorbed. Each fragment is alone in its cell on a clean face, where a film that grows is crowded and rough. Energies are electronic, with no zero-point energy unless they say so. The slab is Al48Ru36, with its lowest 48 atoms held, in a cell of 1.07 nm² by 27.5 Å, with a dipole correction. Its k-mesh is 2×2 shifted for structures and 3×3 for energies, which are extrapolated from a Gaussian smearing of 0.2 eV. Each energy had a search for lower electronic states. rev-vdW-DF2's also tested for a magnet, and the other methods have spin only where it found one. Wavenumbers are with the slab held still, so by the reduced mass the stretch of a bond to one of its atoms is too low, by up to about half where that atom is much the lighter. Reactants and products are each at their lowest found, and apart, from runs that aren't among those timed here. Atoms count as bonded within 1.22 times the sum of their covalent radii plus 0.1 Å, and hollows of different stacking aren't told apart.", "search": "The learned potential PET-MAD began 36 scans and 80 guesses with the bonds half made, and refined the lowest, which it also tried at 24 other places. Another learned potential climbed from 32 copies of the lowest tops. DFT tried 4 of the lowest paths, and a lower one may exist. Moves between sites and conformers are taken to be faster than the step. One calculator jumped between all these structures, which is the likely cause of any warning on its trajectory's energy.", "known_errors": ["Against 15 barriers of small molecules on Ru, Rh, Ir and NiAl, derived from measurements (three are those of functionals that match molecular beams, one of them RPBE), the mean absolute error was 0.41 eV (46% of the mean size) in rev-vdW-DF2, 0.50 (55%) in r²SCAN+rVV10, 0.35 (39%) in optB88-vdW and 0.16 (18%) in RPBE. On average rev-vdW-DF2 put the 7 from the gas 0.56 eV (77%) too low, the 5 splittings on the surface 0.29 eV (31%) too low and the 3 recombinations 0.28 eV (22%) too high. In rev-vdW-DF2, 29 differences between them of over 0.2 eV (0.87 on average) were 58% off, and 86% had the right sign. So rev-vdW-DF2 missed our pass mark (0.2 eV and 25%, with differences under 50% off and 85% right in sign). RPBE met it. Trends between faces are barely tested. No measured case had a halogen, a precursor or a large ligand, or was on Mo or a silicide.", "In all 26 whole reactions that were checked against tabulated enthalpies (of metal halides, carbonyls and RuO₄), all four methods put the way from the gaseous precursor to the film too far uphill, by a mean 1.6 to 1.9 eV a molecule (47% to 57% of the mean size). Their spread doesn't show this error, and how it's shared among the steps is unknown.", "A random 162 steps were searched again on PET-MAD alone, about three times as hard and from another seed. In rev-vdW-DF2 its top was over 0.1 eV lower (about 14% of a typical barrier) in 24, and that much higher in 11. Only 10 of the lower ones were converged saddles that lead to the products, and those were at most 0.5 eV lower.", "As a test of the program alone, VASP made r²SCAN+rVV10 single points on the same structures for 1099 steps of smaller fragments without spin. Its barriers differed from our DFT code's by a mean 0.004 eV (0.6% of their mean size), and by at most 0.03."], "outcome": "In DFT a rough band between a minimum of the reactants and one of the products showed no saddle above both, so the top is the highest minimum on it.", "top_above_the_reactants_eV": {"rev-vdW-DF2": 0.24, "r²SCAN+rVV10": 0.38, "optB88-vdW": 0.21, "RPBE": 0.19, "range": "0.19 eV, 75% of their mean size (0.17 eV without RPBE)"}, "reaction_energy_eV": {"rev-vdW-DF2": -0.34, "r²SCAN+rVV10": -0.23, "optB88-vdW": -0.36, "RPBE": -0.23, "range": "0.13 eV, 45% of their mean size (0.13 eV without RPBE)", "signs": "agree"}, "rates": {"about": "By transition-state theory, at kT/h over the highest in free energy of the top and the two sides, with no tunnelling, diffusion or count of equivalent paths. Where two fragments meet, a constant is per site, and is to be multiplied by both coverages. The adsorbate's atoms vibrate harmonically on a rigid slab, with imaginary modes and those under 50 cm⁻¹ raised to that, which understates the entropy of what is loosely bound.", "°C": [200, 300, 400], "forward": {"rev-vdW-DF2_zero_point_change_to_the_top_eV": -0.06, "rev-vdW-DF2_prefactor_over_the_top_at_300_°C_per_s": "8.0e+13", "log10_rate_constant_per_s": {"rev-vdW-DF2": [11.9, 12.3, 12.7], "r²SCAN+rVV10": [10.3, 11.1, 11.6], "optB88-vdW": [12.2, 12.6, 12.9], "RPBE": [12.4, 12.8, 13.1], "range": [2.1, 1.7, 1.5], "range_without_RPBE": [1.9, 1.5, 1.3]}}, "backward": {"rev-vdW-DF2_zero_point_change_to_the_top_eV": -0.04, "rev-vdW-DF2_prefactor_over_the_top_at_300_°C_per_s": "1.3e+14", "log10_rate_constant_per_s": {"rev-vdW-DF2": [8.3, 9.4, 10.2], "r²SCAN+rVV10": [8.0, 9.1, 10.0], "optB88-vdW": [8.4, 9.5, 10.3], "RPBE": [10.1, 10.9, 11.5], "range": [2.1, 1.8, 1.5], "range_without_RPBE": [0.4, 0.4, 0.3]}}}, "in_rev-vdW-DF2": {"apart": {"AlH(N(CH3)3)*": "Al to 4 Al and 1 Ru; H to 1 Al", "AlH*": "Al to 4 Al; H to 1 Al", "N(CH3)3*": "N to 1 Al"}, "along_the_path": {"before": {"eV_against_the_top_on_the_structures_mesh": -0.22, "parting_Al1–N6_Å": 2.17, "bonded": "Al to 4 Al; H to 1 Al"}, "top": {"eV_against_the_top_on_the_structures_mesh": 0.0, "parting_Al1–N6_Å": 3.69, "bonded": "Al to 4 Al and 1 Ru; H to 1 Al"}, "after": {"eV_against_the_top_on_the_structures_mesh": 0.0, "parting_Al1–N6_Å": 3.69, "bonded": "Al to 4 Al and 1 Ru; H to 1 Al"}}, "at_the_top": {"bonds_to_the_slab_Å": {"Al1–Al(s)": [2.61, 2.75, 2.8, 3.0], "Al1–Ru(s)": [3.1], "H15–Al(s)": [1.77]}, "own_bonds_Å": {"C2–N6": 1.46, "N6–C7": 1.46, "N6–C11": 1.46, "Al1–H15": 1.77}, "bader_charge_e": -0.64, "bader_charges_e": {"Al1": 0.3, "C2": 0.32, "N6": -0.97, "C7": 0.32, "C11": 0.31}, "work_function_eV": {"clean": 3.36, "with_it": 3.39}, "d_band_centre_of_the_bonded_atoms_when_clean_eV": -1.24, "largest_move_of_a_slab_atom_Å": 0.15, "wavenumbers_cm-1": "34 43 49 65 115 116 126 180 209 261 279 297 385 415 420 557 814 1015 1020 1029 1069 1078 1163 1170 1177 1246 1254 1373 1383 1418 1423 1424 1426 1445 1447 1451 2826 2831 2840 2922 2930 2965 2976 2992 3012", "structure_Å": "Al1 0.00 0.00 1.85; C2 -1.17 2.23 4.22; H3 -2.03 1.58 4.00; H4 -0.26 1.62 4.23; H5 -1.31 2.68 5.23; N6 -1.06 3.27 3.19; C7 0.11 4.10 3.42; H8 0.16 4.89 2.66; H9 1.02 3.48 3.35; H10 0.09 4.59 4.42; C11 -2.28 4.07 3.17; H12 -2.19 4.87 2.42; H13 -3.14 3.43 2.92; H14 -2.48 4.55 4.15; H15 -1.78 -0.01 1.87; Ru(s) -0.07 0.29 -1.23; Al(s) -0.46 2.38 0.09; Al(s) 2.02 0.73 0.06; Al(s) -2.16 -0.09 0.14; Al(s) 0.42 -1.86 0.07"}}, "run_times": ["a search for a fragment's poses with the learned potential PET-MAD (99 atoms): 628 s on 16 vCPUs (AMD EPYC).", "a search for a step's saddles with the learned potential PET-MAD (99 atoms): 3,128 s on 16 vCPUs (AMD EPYC).", "rev-vdW-DF2 search for a saddle and its ends in our DFT code, with the learned potential PET-MAD choosing the steps (99 atoms): 1,407 s on 16 vCPUs (AMD EPYC).", "rev-vdW-DF2 relaxation of a slab in our DFT code (84 atoms): 28 s on 16 vCPUs (AMD EPYC).", "rev-vdW-DF2 single point on a slab in our DFT code, with a search for lower electronic states, 3 runs (84 to 99 atoms): 16 to 332 s each on 16 vCPUs (AMD EPYC).", "r²SCAN+rVV10 single point on a slab in our DFT code, with a search for lower electronic states, 2 runs (84 to 99 atoms): 105 to 164 s each on 16 vCPUs (AMD EPYC).", "optB88-vdW single point on a slab in our DFT code, with a search for lower electronic states, 2 runs (84 to 99 atoms): 30 to 64 s each on 16 vCPUs (AMD EPYC).", "RPBE single point on a slab in our DFT code, with a search for lower electronic states, 2 runs (84 to 99 atoms): 25 to 57 s each on 16 vCPUs (AMD EPYC).", "searches for saddles and their ends with a learned potential, and not DFT (99 atoms): 10 s on one shared H100.", "rev-vdW-DF2 force constants of an adsorbate by finite differences in our DFT code, 3 runs (99 atoms): 476 to 642 s each on 16 vCPUs (AMD EPYC)."]}